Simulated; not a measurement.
{"defect": "a dangling bond on Si, backed by three Si (a centre of the Pb family)", "passivant": "Br", "place": "0.9 Å into the Si from interface 1, Si(001) under SiO₂", "stack": "SiO₂ on Si(001) (model 3)", "series": ["one dangling bond's passivants (at H106, a dangling bond on Si, backed by three Si (a centre of the Pb family)) in a stack of SiO₂ on Si(001) (model 3), by the passivant", "Br, at the dangling bond that H106 leaves in a stack of SiO₂ on Si(001) (model 3), and in stacks of the same bonding, by the channel's share of Ge"], "model": "The clean cell has 208 atoms and is 10.9 × 10.9 Å in the plane. It repeats 18 Å of Si and 12 Å of amorphous SiO₂, with no vacuum. In the plane the Si has r²SCAN's lattice constant (a = 5.444 Å). The film is one small, fully bonded network of about 2.2 g/cm³, which stands in for the glass. The channel's atoms with one, two and three bonds to O number 2, 5 and 2 at interface 1, and 2, 5 and 0 at interface 2. The cell is one of 48 networks that were annealed by switching bonds under a model of springs, with six H atoms on chosen sorts of site. The learned potential PET-MAD relaxed the lowest, and r²SCAN chose among eight for a low energy, a clean gap, a small field in the channel and a usual density. The cell was aged until 47 anneals and pushes with PET-MAD proposed nothing that r²SCAN put 0.01 eV lower. r²SCAN then relaxed its atoms and its period. A real interface has many local structures, and this is only one. The disorder of so small a cell leaves a built-in field of about 0.5 V/nm in the film, in HSE06, which shifts its levels with depth.", "method": "Plane-wave PAW DFT in our DFT code, with waves that fade out about a cutoff of 510 eV and end at 561, the one k-point (¼, ¼, ¼) and 0.01 eV of Gaussian smearing. The meta-GGA r²SCAN and the screened hybrid HSE06 each relaxed all the atoms, at a fixed lattice. The learned potential PET-MAD, which knows no charge, relaxed 10 starts of the bare defect and 40 with the passivant, and proposed their forms. Rough neutral single points, and then the relaxed states' orbitals, suggested which charges could be stable with the Fermi level between about -1.6 and 2.7 eV on HSE06's scale below. No charge past ±4 was tried, nor past ±2 in a cell that differs from the clean one only by an O atom or an added H. r²SCAN relaxed the likeliest forms, and any that were built by rule, with the charge +1, 0 or −1 when bare and 0 with the passivant. In each charge that the passivated one held, it also relaxed any new form among the lowest two that another learned potential found from those forms and 32 or more distortions. For the passivated defect that search had two rounds, whose starts and forms are counted together, repeats included. The second had more and other distortions, and handed up to twice as many forms to r²SCAN. HSE06 relaxed the lowest of them, and further starts. Each charge's lowest state was then solved again with a free spin and a search for lower electronic states. A charge counts only if it stays at the defect, and its periodic images are removed by this study's own solution of Komsa and Pasquarello's model for layered dielectrics. The single points are only of the charges that HSE06 holds. So small a cell can't show a shallow level. A layer's band edges are calculated apart, in the same functional on a k-mesh, and lined up by the potential at its inner atoms. They are the bulk material's, and lack a thin layer's confinement, though a monolayer's are those of the lone sheet. A crystal's have r²SCAN's shift from spin–orbit coupling, which nothing else has, and a glass's lie in the tails of its bands. No energy has vibrations or temperature.", "known_errors": "Against 10 measured activation energies of H₂'s reaction with dangling bonds and of the H's loss, with zero-point terms, HSE06 was 0.35 eV off on average (16% of their size). That missed our marks, but beat predicting no change between like cases. The others' mean misses were: HISS 0.36 eV (17%), r²SCAN 0.39 eV (18%). At the Si and Ge of a channel, its barriers counted from H₂ in the gas were on average 0.33 eV too low (21%), and its energies to free an H atom 0.48 eV too high (18%). Some of the measured barriers count from H₂ dissolved in the oxide, which could move that first error by 0.1 eV (6%) either way. Those are all in Si, SiGe, SiC or SiO₂, and no other material's, passivant's or step's energy was checked. r²SCAN's anharmonic X–H stretches were on average 2.6% from 12 measured ones, some of them on free surfaces. That failed our check, as it did no better between like cases than predicting no change. Against 10 measured levels of dangling bonds at Si and SiC under SiO₂, HSE06 was 0.58 eV off on average (28% of the gap). That failed our check, as it did no better between like cases than predicting no change. On Si its +1/0 levels were on average 0.31 eV too low (28%), and its 0/−1 levels 0.13 eV too high (12%). On SiC those of a C adatom over a second-layer C, which may not be the measured centre, were 2.01 eV too high (62%). Against 46 measured levels of main-group defects in bulk crystals, placed in the middle of such stacks' channels, HSE06 gave a value for 43, and was 0.13 eV off on average (7% of the gap). That missed our marks, but beat predicting no change between like cases. Against 24 measured levels of transition metals placed likewise, HSE06 was 0.18 eV off on average (13% of the gap). That passed our check. Against 9 measured levels in insulators, which are less surely assigned, HSE06 gave a value for 7, and was 0.54 eV off on average (8% of the insulator's calculated gap), mostly too low. That missed our marks, but beat predicting no change between like cases. Against 36 measured valence offsets at insulators, HSE06 was 0.73 eV off on average (36% of their size), mostly too low. That missed our marks, but beat predicting no change between like cases. HSE06's isotropic hyperfine couplings were a median of 22% from 9 measured ones. That missed our marks, but beat predicting no change between like cases. This stack's HSE06 barrier for holes from Si into amorphous SiO₂, as a mean over its interfaces, is 0.69 eV (15%) under the median of 4 laboratories' measurements. This stack's HSE06 barrier for electrons from the valence edge of Si into amorphous SiO₂, as a mean over its interfaces, is 0.55 eV (13%) under the median of 2 laboratories' measurements. A 4×4 k-mesh moved r²SCAN's formation energies of seven defects by up to 0.03 eV (about 1%) in a stack on Si that is 12 Å wide, and a Si vacancy's by 0.18 eV (about 5%) in one of 11 Å. The search for forms had one round unless the method says two, and it can miss a lower one, above all in a glass. After one round, a harder search put some charge over 0.1 eV lower in r²SCAN in 18 of 70 random defects, by 0.55 eV on average (19% of those formation energies) and up to 1.3. After two, a third round did so in 8 of 50 others, by 0.47 eV on average (23% of those formation energies) and up to 1.0. A state with fewer than two unpaired electrons had our DFT code's light search for lower electronic states, and its standard one lowered none of 180 such states. In 139 defects, VASP's r²SCAN levels on the same structures differed by 0.02 eV on average (0.8% of the first layer's HSE06 gap). In 73 cases drawn at random, a wider search from another seed found a passivated form over 0.1 eV lower in r²SCAN for 21, by up to 3.44 eV (74% of its binding energy). In 69 cases, VASP's r²SCAN binding energy on the same structures differed by 0.03 eV on average (0.5%).", "notes": ["The stack was built round an H atom at this site, so a larger passivant may have less room than one that was there as the insulator grew.", "In each charge the search preferred forms in which the passivant stays as a cap on that atom. One with other bonds can be lower.", "Bare: At a level outside the gap of Si, one of the two charges would in time give its carrier to those bands. It stays at the defect here, since this thin cell's gap is wider or its own atoms hold it.", "With the passivant: No other charge was run, as no form had an orbital at the defect that could take one in that range. This cell can't show a shallow level."], "conventions": "Edges, levels and orbitals count from each functional's own valence edge of Si, where that layer comes nearest to the bare defect. A built-in field makes that edge vary with depth, which moves any energy that changes the charge. A binding energy is what it takes to remove the passivant, and a reaction energy is negative where passivation gives energy off. An energy at an edge or at mid-gap has the Fermi level there in Si, and each defect in its lowest held charge. Atoms keep their numbers in the clean stack, added ones follow those, and z runs across the layers. Each near atom is at its periodic image nearest the defect, so a bond may cross the cell's edge. An IAO charge is an atom's charge in our DFT code's intrinsic atomic orbitals.", "band_edges_eV": {"HSE06": {"Si": {"valence": 0.0, "conduction": 1.13}, "amorphous SiO₂": {"valence": -3.42, "conduction": 4.05}}, "HISS": {"Si": {"valence": 0.0, "conduction": 1.41}, "amorphous SiO₂": {"valence": -3.92, "conduction": 4.62}}, "TASK": {"Si": {"valence": 0.0, "conduction": 1.0}, "amorphous SiO₂": {"valence": -3.24, "conduction": 5.26}}, "r²SCAN": {"Si": {"valence": 0.0, "conduction": 0.76}, "amorphous SiO₂": {"valence": -2.85, "conduction": 3.52}}, "G₀W₀ from HSE06, in the bulk crystal, on HSE06's scale, with no like correction to the defect's levels": {"known_error": "G₀W₀'s edges aren't shown to be better than the hybrids'. It has no vertex terms or vibrations, its gap of Si is 1.41 eV, or 26% over the 1.12 measured at room temperature, and a start from r²SCAN made seven crystals' gaps 6 to 15% narrower.", "Si": {"valence": -0.55, "conduction": 0.86}}}, "binding_energy_eV": {"against a free Br atom": {"with both in charge 0": {"HSE06": 3.13, "HISS": 3.2, "r²SCAN": 3.32}, "at the valence edge": {"HSE06": 3.13, "HISS": 3.12, "r²SCAN": 3.32}, "at mid-gap": {"HSE06": 3.13, "HISS": 3.2, "r²SCAN": 3.32}, "at the conduction edge": {"HSE06": 2.85, "HISS": 2.98, "r²SCAN": 3.15}}}, "reaction_energy_at_mid-gap_eV": {"exchanging atoms with Br₂ molecules": {"HSE06": -1.99, "HISS": -2.14, "r²SCAN": -2.17}, "from HBr, giving off 1/2 H₂": {"HSE06": -1.45, "HISS": -1.57, "r²SCAN": -1.64}}, "effect on the gap of Si": {"bare, it has a deep level in the gap; with the passivant, it is neutral across the gap": ["HSE06", "HISS", "r²SCAN"]}, "lowest_held_charges_as_the_Fermi_level_rises_through_that_gap": {"bare": {"HSE06": ["0", "−1"], "HISS": ["+1", "0", "−1"], "TASK": ["0", "−1"], "r²SCAN": ["0", "−1"]}, "passivated": {"HSE06": ["0"], "HISS": ["0"], "r²SCAN": ["0"]}}, "charge_transition_levels_eV": {"bare": {"+1/0": {"HSE06": -0.01, "HISS": 0.08, "TASK": -0.31, "r²SCAN": -0.15}, "0/−1": {"HSE06": 0.85, "HISS": 1.19, "TASK": 0.57, "r²SCAN": 0.59}}, "passivated": "No deep level was found."}, "agreement_of_the_functionals": {"spread_of_the_binding_energy_at_mid-gap": "0.19 eV, or 6% of HSE06's binding energy", "all_give_the_reaction_with_the_elements_one_sign": true, "all_give_one_effect_on_the_gap": true}, "bare_at_mid-gap_in_HSE06": [{"charge": "0", "net_spin_moment_mu_B": 1, "atoms": [{"atom": "Si100", "bonds_angstrom": {"Si105": 2.3, "Si92": 2.311, "Si93": 2.343}, "bond_angles_degrees": [102.0, 113.5, 113.9], "iao_charge": -0.08, "iao_charge_in_the_clean_stack": 0.04}], "largest_move_of_a_host_atom_angstrom": {"within 5 Å": 0.04, "beyond": 0.02}, "hirshfeld_spins": {"Si100": 0.57}, "hyperfine_couplings_MHz": [{"atom": "Si100", "isotope": "Si-29", "isotropic": -283.9, "principal_values": [-422.6, -215.1, -214.2]}, {"atom": "Si103", "isotope": "Si-29", "isotropic": -29.8, "principal_values": [-42.0, -24.3, -23.2]}, {"atom": "Si84", "isotope": "Si-29", "isotropic": -27.3, "principal_values": [-38.1, -22.2, -21.5]}, {"atom": "Si105", "isotope": "Si-29", "isotropic": 20.3, "principal_values": [10.5, 24.2, 26.2]}], "localised_orbitals": [{"eV": 1.25, "spin": "down", "filling": 0.0, "share_on_the_near_atoms": 0.77, "largest_shares": {"Si100": 0.42}}], "included_correction_for_periodic_images_eV": 0.0}], "passivated_in_HSE06": [{"charge": "0", "net_spin_moment_mu_B": 0, "atoms": [{"atom": "Br209", "bonds_angstrom": {"Si100": 2.232}, "iao_charge": -0.19}, {"atom": "Si100", "bonds_angstrom": {"Br209": 2.232, "Si105": 2.295, "Si92": 2.314, "Si93": 2.362}, "bond_angles_degrees": [96.3, 103.5, 108.5, 113.3, 116.5, 117.9], "iao_charge": 0.17, "iao_charge_in_the_clean_stack": 0.04}], "new_bonds_angstrom": {"Si100–Br209": 2.23}, "largest_move_of_a_host_atom_angstrom": {"within 5 Å": 0.17, "beyond": 0.11}, "included_correction_for_periodic_images_eV": 0.0, "near_atoms_angstrom": {"Br209": [-0.67, 0.49, 0.75], "Si100": [0.67, -0.49, -0.75], "Si105": [2.05, -1.51, 0.77], "Si92": [-0.62, -1.83, -2.12], "Si93": [2.13, 0.94, -1.94], "O174": [2.58, -0.2, 1.62], "O107": [-2.46, 1.88, -1.54], "O200": [1.41, -2.51, 1.91], "O190": [-2.38, -2.79, 0.56], "O172": [1.24, 1.68, 3.16], "O108": [-1.18, 3.59, -0.38], "Si135": [2.21, 0.4, 3.09], "Si99": [-1.65, -3.42, -0.74], "Si82": [0.74, 2.33, -3.23], "Si97": [-2.69, 3.0, -0.39], "O197": [-3.26, 2.25, 0.93], "O192": [-2.79, 0.85, 3.09], "Si84": [0.85, -3.1, -3.43], "Si138": [-3.48, 2.2, 2.53]}}], "run_times": ["r²SCAN relaxation in our DFT code, 4 runs (207 to 208 atoms): 37 to 98 s each on 16 vCPUs (AMD EPYC).", "search of the defect's forms with the learned potential PET-MAD, 3 runs (207 to 208 atoms): 182 to 291 s each on 16 vCPUs (AMD EPYC).", "r²SCAN single point with a search for lower states in our DFT code, 4 runs (207 to 208 atoms): 67 to 292 s each on 16 vCPUs (AMD EPYC).", "r²SCAN rough single points on the proposed forms in our DFT code, 2 runs (207 to 208 atoms): 13 to 74 s each on 16 vCPUs (AMD EPYC, Intel Xeon).", "HSE06 relaxation in our DFT code (208 atoms): 17 s on one H200.", "HSE06 single point with a search for lower states in our DFT code, 4 runs (207 to 208 atoms): 24 to 36 s each on one H200.", "HSE06 relaxation in our DFT code, 3 runs (207 atoms): 138 to 348 s each on 16 vCPUs (AMD EPYC).", "HISS single point with a search for lower states in our DFT code, 4 runs (207 to 208 atoms): 42 to 53 s each on one H200.", "TASK single point with a search for lower states in our DFT code, 4 runs (207 to 208 atoms): 72 to 153 s each on 16 vCPUs (AMD EPYC).", "r²SCAN relaxation in our DFT code, 3 runs (208 atoms): 10 to 11 s each on one H100.", "relaxations with a learned potential, and not DFT, 2 runs (208 atoms): 5 to 9 s each on one shared H100.", "r²SCAN single point with a search for lower states in our DFT code (208 atoms): 10 s on one H100.", "HSE06 relaxation in our DFT code (208 atoms): 14 s on one H100.", "HSE06 single point with a search for lower states in our DFT code (208 atoms): 27 s on one H100.", "HISS single point with a search for lower states in our DFT code (208 atoms): 41 s on one H100."]}